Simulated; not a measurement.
{"formula": "C4H16Mo4N2O14", "space_group": "P-1", "property": "electric field gradients and quadrupole couplings", "method": {"name": "r²SCAN+U+rVV10 (U = 2.7 eV on Mo)", "program": "dft", "known_error": "In our tests on 74 crystals, none a known magnet or with a U, 83 quadrupole couplings lay typically 10% from the measured ones, but small ones can be far off, and in four salts with nearly degenerate d orbitals Fe's Mössbauer splittings were mostly 1.6 to 3 times too large."}, "notes": ["The gradients are for atoms at rest. Vzz is the tensor's principal value of largest size. A coupling is the size of eQVzz/h, for the isotope's tabulated quadrupole moment Q (Stone, IAEA, INDC(NDS)-0833, 2021). A site's number counts its element's sites in the structure's order.", "Our tests had no ²H, and no ¹⁴N in a molecule. Where water or a CH₃, NH₃ or NH₄ group turns, a measured coupling is an average, and can be far smaller.", "The remaining notes are on the crystal's structure and ground state.", "In our tests on oxides, the gap in r²SCAN with a U missed measured ones by 0.5 eV on average, and was about as often too wide as too narrow."], "caution": "Some of these results are doubtful; see the notes after them.", "values": {"sites": {"N1": {"Vzz_1e21_V_per_m2": 2.75, "asymmetry": 0.13, "Vzz_axis": "towards a neighbouring C", "isotope": "14N", "quadrupole_coupling_size_MHz": 1.36, "highest_NQR_line_MHz": 1.06}, "N2": {"Vzz_1e21_V_per_m2": -2.08, "asymmetry": 0.18, "Vzz_axis": "towards a neighbouring H", "isotope": "14N", "quadrupole_coupling_size_MHz": 1.03, "highest_NQR_line_MHz": 0.817}, "H1": {"Vzz_1e21_V_per_m2": 2.82, "asymmetry": 0.05, "isotope": "2H", "quadrupole_coupling_size_MHz": 0.195, "highest_NQR_line_MHz": 0.148}, "H2": {"Vzz_1e21_V_per_m2": 2.58, "asymmetry": 0.08, "isotope": "2H", "quadrupole_coupling_size_MHz": 0.178, "highest_NQR_line_MHz": 0.137}, "H3": {"Vzz_1e21_V_per_m2": 2.76, "asymmetry": 0.09, "isotope": "2H", "quadrupole_coupling_size_MHz": 0.191, "highest_NQR_line_MHz": 0.147}, "H4": {"Vzz_1e21_V_per_m2": 2.6, "asymmetry": 0.07, "isotope": "2H", "quadrupole_coupling_size_MHz": 0.18, "highest_NQR_line_MHz": 0.138}, "H5": {"Vzz_1e21_V_per_m2": 2.68, "asymmetry": 0.09, "isotope": "2H", "quadrupole_coupling_size_MHz": 0.185, "highest_NQR_line_MHz": 0.143}, "H6": {"Vzz_1e21_V_per_m2": 2.66, "asymmetry": 0.07, "isotope": "2H", "quadrupole_coupling_size_MHz": 0.184, "highest_NQR_line_MHz": 0.141}, "H7": {"Vzz_1e21_V_per_m2": 2.68, "asymmetry": 0.05, "isotope": "2H", "quadrupole_coupling_size_MHz": 0.185, "highest_NQR_line_MHz": 0.141}, "H8": {"Vzz_1e21_V_per_m2": 2.42, "asymmetry": 0.05, "isotope": "2H", "quadrupole_coupling_size_MHz": 0.167, "highest_NQR_line_MHz": 0.127}, "H9": {"Vzz_1e21_V_per_m2": 2.68, "asymmetry": 0.06, "isotope": "2H", "quadrupole_coupling_size_MHz": 0.185, "highest_NQR_line_MHz": 0.142}, "H10": {"Vzz_1e21_V_per_m2": 2.72, "asymmetry": 0.09, "isotope": "2H", "quadrupole_coupling_size_MHz": 0.188, "highest_NQR_line_MHz": 0.145}, "H11": {"Vzz_1e21_V_per_m2": 2.76, "asymmetry": 0.05, "isotope": "2H", "quadrupole_coupling_size_MHz": 0.191, "highest_NQR_line_MHz": 0.145}, "H12": {"Vzz_1e21_V_per_m2": 2.68, "asymmetry": 0.09, "isotope": "2H", "quadrupole_coupling_size_MHz": 0.185, "highest_NQR_line_MHz": 0.143}, "H13": {"Vzz_1e21_V_per_m2": 2.71, "asymmetry": 0.09, "isotope": "2H", "quadrupole_coupling_size_MHz": 0.187, "highest_NQR_line_MHz": 0.145}, "H14": {"Vzz_1e21_V_per_m2": 3.69, "asymmetry": 0.13, "isotope": "2H", "quadrupole_coupling_size_MHz": 0.255, "highest_NQR_line_MHz": 0.199}, "H15": {"Vzz_1e21_V_per_m2": 2.71, "asymmetry": 0.1, "isotope": "2H", "quadrupole_coupling_size_MHz": 0.187, "highest_NQR_line_MHz": 0.145}, "H16": {"Vzz_1e21_V_per_m2": 3.59, "asymmetry": 0.13, "isotope": "2H", "quadrupole_coupling_size_MHz": 0.248, "highest_NQR_line_MHz": 0.194}, "Mo1": {"Vzz_1e21_V_per_m2": -6.18, "asymmetry": 0.48, "isotope": "95Mo", "quadrupole_coupling_size_MHz": 3.29, "highest_NQR_line_MHz": 0.947}, "Mo2": {"Vzz_1e21_V_per_m2": -8.55, "asymmetry": 0.66, "isotope": "95Mo", "quadrupole_coupling_size_MHz": 4.55, "highest_NQR_line_MHz": 1.27}, "Mo3": {"Vzz_1e21_V_per_m2": 7.74, "asymmetry": 0.96, "isotope": "95Mo", "quadrupole_coupling_size_MHz": 4.12, "highest_NQR_line_MHz": 1.1}, "Mo4": {"Vzz_1e21_V_per_m2": 5.96, "asymmetry": 0.2, "isotope": "95Mo", "quadrupole_coupling_size_MHz": 3.17, "highest_NQR_line_MHz": 0.943}, "C1": {"Vzz_1e21_V_per_m2": 4.06, "asymmetry": 0.38}, "C2": {"Vzz_1e21_V_per_m2": 3.72, "asymmetry": 0.39}, "C3": {"Vzz_1e21_V_per_m2": 3.93, "asymmetry": 0.1}, "C4": {"Vzz_1e21_V_per_m2": 4.35, "asymmetry": 0.03}, "O1": {"Vzz_1e21_V_per_m2": 3.8, "asymmetry": 0.19, "isotope": "17O", "quadrupole_coupling_size_MHz": 2.35, "highest_NQR_line_MHz": 0.7}, "O2": {"Vzz_1e21_V_per_m2": -2.18, "asymmetry": 0.64, "isotope": "17O", "quadrupole_coupling_size_MHz": 1.35, "highest_NQR_line_MHz": 0.38}, "O3": {"Vzz_1e21_V_per_m2": 5.04, "asymmetry": 0.13, "isotope": "17O", "quadrupole_coupling_size_MHz": 3.12, "highest_NQR_line_MHz": 0.932}, "O4": {"Vzz_1e21_V_per_m2": 3.92, "asymmetry": 0.35, "isotope": "17O", "quadrupole_coupling_size_MHz": 2.43, "highest_NQR_line_MHz": 0.712}, "O5": {"Vzz_1e21_V_per_m2": -3.17, "asymmetry": 0.85, "isotope": "17O", "quadrupole_coupling_size_MHz": 1.96, "highest_NQR_line_MHz": 0.532}, "O6": {"Vzz_1e21_V_per_m2": 4.25, "asymmetry": 0.81, "isotope": "17O", "quadrupole_coupling_size_MHz": 2.63, "highest_NQR_line_MHz": 0.718}, "O7": {"Vzz_1e21_V_per_m2": 3.89, "asymmetry": 0.42, "isotope": "17O", "quadrupole_coupling_size_MHz": 2.41, "highest_NQR_line_MHz": 0.7}, "O8": {"Vzz_1e21_V_per_m2": -2.11, "asymmetry": 0.59, "isotope": "17O", "quadrupole_coupling_size_MHz": 1.31, "highest_NQR_line_MHz": 0.37}, "O9": {"Vzz_1e21_V_per_m2": -13.9, "asymmetry": 0.79, "isotope": "17O", "quadrupole_coupling_size_MHz": 8.6, "highest_NQR_line_MHz": 2.36}, "O10": {"Vzz_1e21_V_per_m2": 3.78, "asymmetry": 0.1, "isotope": "17O", "quadrupole_coupling_size_MHz": 2.34, "highest_NQR_line_MHz": 0.7}, "O11": {"Vzz_1e21_V_per_m2": -3.45, "asymmetry": 0.94, "isotope": "17O", "quadrupole_coupling_size_MHz": 2.14, "highest_NQR_line_MHz": 0.571}, "O12": {"Vzz_1e21_V_per_m2": 1.69, "asymmetry": 0.85, "isotope": "17O", "quadrupole_coupling_size_MHz": 1.05, "highest_NQR_line_MHz": 0.284}, "O13": {"Vzz_1e21_V_per_m2": 4.34, "asymmetry": 0.53, "isotope": "17O", "quadrupole_coupling_size_MHz": 2.69, "highest_NQR_line_MHz": 0.768}, "O14": {"Vzz_1e21_V_per_m2": 3.82, "asymmetry": 0.46, "isotope": "17O", "quadrupole_coupling_size_MHz": 2.37, "highest_NQR_line_MHz": 0.683}}}, "structure": {"cell": {"a": 7.683, "b": 10.309, "c": 10.766, "alpha": 79.94, "beta": 70.26, "gamma": 78.54}, "sites": [["N", "2i", 0.0181, 0.0906, 0.3129], ["N", "2i", 0.1979, 0.7602, 0.9001], ["H", "2i", 0.0779, 0.9923, 0.3241], ["H", "2i", 0.0552, 0.1434, 0.9848], ["H", "2i", 0.0596, 0.5961, 0.9232], ["H", "2i", 0.0771, 0.9604, 0.8817], ["H", "2i", 0.072, 0.6393, 0.0735], ["H", "2i", 0.1105, 0.2505, 0.1703], ["H", "2i", 0.0529, 0.139, 0.3756], ["H", "2i", 0.1266, 0.9043, 0.6556], ["H", "2i", 0.2303, 0.0923, 0.1289], ["H", "2i", 0.275, 0.5567, 0.9586], ["H", "2i", 0.2717, 0.7491, 0.8018], ["H", "2i", 0.2527, 0.8196, 0.0585], ["H", "2i", 0.3673, 0.8989, 0.8975], ["H", "2i", 0.3913, 0.9882, 0.6284], ["H", "2i", 0.4494, 0.7294, 0.9469], ["H", "2i", 0.4533, 0.8594, 0.5583], ["Mo", "2i", 0.1333, 0.2484, 0.6308], ["Mo", "2i", 0.2881, 0.5362, 0.6132], ["Mo", "2i", 0.3108, 0.5013, 0.3107], ["Mo", "2i", 0.4964, 0.2274, 0.7318], ["C", "2i", 0.0277, 0.8643, 0.9106], ["C", "2i", 0.0923, 0.1483, 0.1714], ["C", "2i", 0.1475, 0.6282, 0.9693], ["C", "2i", 0.3273, 0.8056, 0.955], ["O", "2i", 0.0376, 0.1534, 0.7766], ["O", "2i", 0.0795, 0.6374, 0.6495], ["O", "2i", 0.0876, 0.6122, 0.3398], ["O", "2i", 0.1184, 0.1687, 0.5092], ["O", "2i", 0.2389, 0.3769, 0.7261], ["O", "2i", 0.2471, 0.4142, 0.4867], ["O", "2i", 0.2854, 0.8636, 0.3221], ["O", "2i", 0.3026, 0.3975, 0.2081], ["O", "2i", 0.3672, 0.8969, 0.6382], ["O", "2i", 0.3824, 0.1414, 0.8775], ["O", "2i", 0.3941, 0.1726, 0.6099], ["O", "2i", 0.4156, 0.5986, 0.697], ["O", "2i", 0.4171, 0.606, 0.4378], ["O", "2i", 0.4469, 0.632, 0.195]], "relaxed_in": "r²SCAN+U+rVV10 (U = 2.7 eV on Mo)", "starting_structure": "a measured one from the Crystallography Open Database"}, "ground_state": {"method": "r²SCAN+U+rVV10", "program": "dft", "energy_above_hull_meV_per_atom": 151, "magnetic_order": "none"}, "notes_on_the_results": {"notes": ["By Löwdin's projections, N1's p orbital along the axis of Vzz holds 1.26 electrons, and the two across it 1.42 each on average; N2's p orbital along the axis of Vzz holds 1.36 electrons, and the two across it 1.23 each on average. These counts move charge from anions to cations, so they compare only between sites with like neighbours, and to about 0.03 electron. In our tests an imbalance of under 0.2 electron followed the gradient poorly.", "Where the asymmetry is near 1, Vzz's sign and axis say little."]}, "run_times": {"this_property": ["r²SCAN+U+rVV10 single point with electric field gradients (80 atoms, 60 k-points): 43 s on 16 vCPUs (AMD EPYC).", "r²SCAN+U+rVV10 single point (80 atoms, 60 k-points): 50 s on 16 vCPUs (AMD EPYC).", "Together these used 25 vCPU-minutes."]}}